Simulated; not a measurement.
{"formula": "LiSrAcS3", "space_group": "P2_1/m", "property": "effective masses", "method": {"name": "r²SCAN+rVV10 without spin–orbit coupling or phonons, as the bare bands' conductivity masses, averaged over each edge's carriers at 300 K", "program": "The DFT code and BoltzTraP2 26.3.1", "known_error": "In our tests against HSE06 with spin–orbit coupling, r²SCAN's mean masses were 8% off for the electrons of 12 semiconductors and 13% off for the holes of nine, which were mostly too light."}, "notes": ["A carrier's mass is the harmonic mean over directions.", "The distance to the next band is the least at one k-point, among the states within 0.1 eV of the edge.", "Coordinates of k are in the reciprocal axes of the conventional cell.", "The remaining notes are on the crystal's structure and ground state.", "The gap in r²SCAN+rVV10 is typically 20 to 30% too narrow, by our tests."], "structure": {"cell": {"a": 8.721, "b": 4.165, "c": 8.729, "beta": 97.95}, "sites": [["Li", "2e", 0.0821, 0.25, 0.0821], ["Sr", "2e", 0.7167, 0.25, 0.1589], ["Ac", "2e", 0.6883, 0.25, 0.655], ["S", "2e", 0.0085, 0.25, 0.8121], ["S", "2e", 0.3393, 0.25, 0.5919], ["S", "2e", 0.3607, 0.25, 0.1118]], "relaxed_in": "r²SCAN+rVV10", "starting_structure": "a calculated one from the Alexandria database"}, "values": {"electron_mass_mₑ": 0.53, "electron_masses_by_direction_mₑ": {"along b": 0.38, "at 4° from c": 0.41, "at 4° from the normal to the bc plane": 1.6}, "electron_density_of_states_mass_mₑ": 0.6, "effective_density_of_conduction_states_at_300_K_per_cm3": 1.2e+19, "conduction_bottom_at": "Γ", "distance_to_the_next_conduction_band_eV": 0.65, "hole_mass_mₑ": 2.5, "hole_masses_by_direction_mₑ": {"at 2° from the normal to the bc plane": 1.3, "at 2° from c": 4.2, "along b": 5.1}, "hole_density_of_states_mass_mₑ": 5.5, "effective_density_of_valence_states_at_300_K_per_cm3": 3.3e+20, "valence_top_at": "near k = (0.08, 0.07, 0.33)", "distance_to_the_next_valence_band_eV": 0.17}, "ground_state": {"method": "r²SCAN+rVV10", "program": "dft", "energy_above_hull_meV_per_atom": 99, "magnetic_order": "none"}, "run_times": {"this_property": ["r²SCAN+rVV10 single point with band energies, 6 runs (12 atoms, 36 k-points): from 13 s (bands at 63 k-points) to 38 s (bands at 320 k-points) on 16 vCPUs (Intel Xeon), summing to 2.7 min.", "r²SCAN+rVV10 single point with band energies (12 atoms, 36 k-points, bands at 1 k-point): 9 s on 4 vCPUs (AMD EPYC).", "BoltzTraP2, band interpolation and Boltzmann transport (12 atoms, 6 bands, 632 irreducible k-points): 18 s on 4 vCPUs (AMD EPYC).", "Together these used 46 vCPU-minutes."]}}